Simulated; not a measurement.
{"film": "amorphous Ta₂O₅", "gas": "Kr", "method": "Plane-wave PAW DFT in VASP 6.6.1, at Γ, in fixed periodic cells with one neutral molecule or atom of the gas. The learned potential PET-MAD-S 1.6, with D3, proposed the sites and paths, and chose the optimiser's steps. Any structure here was then relaxed on r²SCAN+rVV10's own forces, with a cutoff of 400 eV and VASP's standard PAW datasets for most non-metals. Those settings also gave the vibrations, and leave multiple bonds such as N₂'s about 1% too long. Energies are single points at those structures, with more accurate datasets and a cutoff of 600 eV, in r²SCAN+rVV10, rev-vdW-DF2, PBE0-D3(BJ) and r²SCAN. The last lacks long-range dispersion, and any of them may prefer another site or path than the first's. Spin is assumed to be absent. Energies have no zero-point or thermal term, unless they say so.", "cells": "The film is modelled by 6 periodic cells, with no surface, which were chosen from 8 for a low energy and a wide gap. First the learned potential PET-MAD-S 1.6 quenched them from the melt at a median of about 70 K/ps, with springs to keep hot anions from pairing. r²SCAN, in an earlier build of our DFT code, then aged each by keeping whichever of over 100 local disturbances lowered it, and r²SCAN+rVV10 relaxed it to zero stress. This case tried 5 of them, with their atoms relaxed again in VASP.", "check_against_measurements": "This case has no verdict of its own. r²SCAN+rVV10's medians, with zero-point energy, were compared with measurements by marks that were set beforehand. For He, Ne, H₂, O₂, Ar and N₂ in plain, melt-quenched amorphous SiO₂ they're 0.07 eV from silica glass's heats of solution on average, and five bind too strongly. That passes the mark of 0.1 eV, but is 64% of their mean size, so it shows little more than that they're small. SiO₂ of ordinary density that was built by bond switching does the same.", "known_errors": "These are in r²SCAN+rVV10, with percentages of the values' mean size. A case's cells scatter by 0.12 eV (33%) on average, as a standard deviation, so a median of five is itself rough. In cells of 22 films, nearly all of light elements, eight k-points, relaxing at the final settings, or single points in a second code (our DFT code) each moved the value by at most 0.006 eV (under 2%) on average, as did eight copies of the cell with one molecule, in the learned potential. A harder search from another seed found a site more than 0.05 eV lower in 1 of 30 cells, by 0.38 eV (57% of that one).", "film_alone": {"atoms_in_a_cell": {"O": 75, "Ta": 30}, "density_g_per_cm3": 7.72, "median_gap_at_Γ_eV": {"r²SCAN+rVV10": 3.7, "rev-vdW-DF2": 3.28, "PBE0-D3(BJ)": 5.52, "r²SCAN": 3.71}}, "definitions": "A cell's energy of solution is that of moving one molecule or atom from the vacuum to the lowest site found in that cell, and is negative where it binds. The gas has to stay whole, with no new covalent bond, though it may bind to a metal's ion, and H₂O, NH₃, HF and H₂ to any cation. The potential relaxed it from dozens of starts in each cell, and r²SCAN+rVV10 from the lowest few of those. A real film also has rare sites that cells so small lack, which could hold the first of a gas more tightly. The gas's vibrations are harmonic, with the film held. One whose force constant is negative or under 0.05 eV/Å² is listed as soft, and is raised to that wherever it's used. The film's strain energy is that of its atoms as they stand, with the gas taken away, minus the relaxed film's. Two of the film's atoms count as bonded up to 0.33 Å beyond their covalent radii's sum, but not a metal to a metal, Si or Ge, nor two cations that only share an edge. A bond is listed as broken or made only if their distance also changes by more than 0.5 Å.", "cells_with_a_value": 5, "median_energy_of_solution_eV": {"r²SCAN+rVV10": 0.46, "rev-vdW-DF2": 0.58, "PBE0-D3(BJ)": 0.57, "r²SCAN": 0.87}, "methods_with_dispersion_agree": {"on_the_sign": true, "spread_eV": 0.12, "as_a_percent_of_r²SCAN+rVV10's": 26}, "r²SCAN+rVV10's_median_with_the_gas's_zero-point_energy_eV": 0.49, "by_cell": {"cell 1": {"energy_above_the_free_gas_eV": {"r²SCAN+rVV10": 0.46, "rev-vdW-DF2": 0.58, "PBE0-D3(BJ)": 0.57, "r²SCAN": 0.87}, "r²SCAN+rVV10": {"zero-point_energy_above_the_free_gas's_eV": 0.02, "gas's_wavenumbers_per_cm": [80, 100, 150], "nearest_contacts_Å": "Kr···O 2.81, Kr···O 2.82, Kr···O 2.92, Kr···O 3.01, Kr···O 3.10, Kr···O 3.12", "gas's_Bader_charge": 0.02, "from_its_centre_to_the_untouched_film's_nearest_atom_Å": 2.58, "film's_largest_move_Å": "O 0.23", "film's_strain_energy_eV": 0.22, "film's_bonds_changed": "none", "film's_atoms_within_4_Å_of_that_centre": "O -1.31 -2.07 -1.38; O 1.09 2.60 -0.02; O 0.34 1.36 2.56; O 2.86 -0.84 -0.41; O -2.29 0.51 -2.02; O 1.63 -1.34 2.30; O -1.51 2.62 0.98; O 1.46 -1.76 -2.33; O -0.35 -2.77 1.72; Ta -2.96 -0.95 -1.09; O -0.64 2.59 -2.04; O -2.70 -1.94 0.59; O -2.54 0.56 2.18; O 2.78 1.04 1.87; O 2.29 0.96 -2.64; Ta -1.41 -3.33 0.30; Ta -0.67 3.58 -0.35; Ta 3.31 -0.90 1.32; Ta -1.38 2.12 2.89; Ta 1.71 0.42 3.48; Ta -0.04 -2.85 -2.73"}}, "cell 2": {"energy_above_the_free_gas_eV": {"r²SCAN+rVV10": 1.12, "rev-vdW-DF2": 1.26, "PBE0-D3(BJ)": 1.11, "r²SCAN": 1.53}, "r²SCAN+rVV10": {"zero-point_energy_above_the_free_gas's_eV": 0.02, "gas's_wavenumbers_per_cm": [90, 140, 150], "nearest_contacts_Å": "Kr···O 2.70, Kr···O 2.71, Kr···O 2.80, Kr···O 2.85, Kr···O 2.87, Kr···O 2.98", "gas's_Bader_charge": 0.03, "from_its_centre_to_the_untouched_film's_nearest_atom_Å": 2.34, "film's_largest_move_Å": "O 0.37", "film's_strain_energy_eV": 0.43, "film's_bonds_changed": "none", "film's_atoms_within_4_Å_of_that_centre": "O -0.12 -2.50 1.01; O -2.27 1.30 -0.72; O 0.97 -1.05 -2.41; O 2.51 1.26 0.50; O 0.00 2.81 -0.57; O -2.47 -0.86 1.43; O 2.86 -0.99 -0.57; O 0.86 0.55 2.96; O -1.73 1.83 2.18; Ta 1.75 2.98 0.08; Ta -2.12 -2.67 0.95; O 0.99 2.89 1.99; O -1.68 -1.23 -3.08; O -3.12 -1.90 -0.76; O 2.55 -1.53 2.35; Ta 1.05 -2.80 2.36; Ta 0.02 -0.33 -3.83; O 2.60 2.28 -1.72; Ta -0.30 2.05 3.26; Ta 3.68 0.69 -0.96; Ta -1.85 3.25 -1.07; Ta 2.56 -2.08 -2.08; O -1.43 -3.64 -0.72"}}, "cell 3": {"energy_above_the_free_gas_eV": {"r²SCAN+rVV10": 0.52, "rev-vdW-DF2": 0.67, "PBE0-D3(BJ)": 0.61, "r²SCAN": 0.9}, "r²SCAN+rVV10": {"zero-point_energy_above_the_free_gas's_eV": 0.02, "gas's_wavenumbers_per_cm": [70, 110, 140], "nearest_contacts_Å": "Kr···O 2.79, Kr···O 2.94, Kr···O 2.94, Kr···O 3.00, Kr···O 3.10, Kr···O 3.16", "gas's_Bader_charge": 0.01, "from_its_centre_to_the_untouched_film's_nearest_atom_Å": 2.49, "film's_largest_move_Å": "O 0.32", "film's_strain_energy_eV": 0.26, "film's_bonds_changed": "none", "film's_atoms_within_4_Å_of_that_centre": "O 0.15 0.79 2.67; O -1.68 1.73 -1.68; O -1.00 -2.05 -1.86; O 2.08 -1.99 -0.85; O -1.99 2.14 1.03; O 1.08 2.00 -2.19; O 3.15 0.39 -0.55; O -1.00 -3.02 0.64; Ta -0.43 1.18 -3.00; O 2.52 -0.51 2.10; O 0.62 -0.47 -3.33; Ta 0.78 -2.62 -2.23; O 0.38 -2.33 2.63; Ta -0.94 2.28 2.55; O -3.35 -1.22 -0.16; Ta 1.06 -0.84 3.44; Ta -2.38 -2.74 -0.72; Ta 3.43 -1.37 0.38; Ta 2.94 1.77 -1.70; O 0.39 3.42 1.85; O 2.56 3.03 -0.22"}}, "cell 4": {"energy_above_the_free_gas_eV": {"r²SCAN+rVV10": 0.1, "rev-vdW-DF2": 0.27, "PBE0-D3(BJ)": 0.13, "r²SCAN": 0.44}, "r²SCAN+rVV10": {"zero-point_energy_above_the_free_gas's_eV": 0.02, "gas's_wavenumbers_per_cm": [50, 90, 120], "nearest_contacts_Å": "Kr···O 2.96, Kr···O 2.96, Kr···O 2.97, Kr···O 3.02, Kr···O 3.07, Kr···Ta 3.14", "gas's_Bader_charge": 0.04, "from_its_centre_to_the_untouched_film's_nearest_atom_Å": 2.81, "film's_largest_move_Å": "O 0.28", "film's_strain_energy_eV": 0.17, "film's_bonds_changed": "none", "film's_atoms_within_4_Å_of_that_centre": "O 0.35 -1.90 -2.24; O -1.51 1.88 1.73; O 0.15 0.27 2.96; O 2.77 0.77 0.90; O -1.02 0.77 -2.79; Ta -1.42 -1.02 -2.61; O -2.16 -2.04 -1.12; O -1.30 2.92 -0.96; O 2.24 -2.19 1.22; O -0.04 -3.49 -0.08; Ta 3.49 -0.90 0.40; O 2.61 2.14 -1.48; Ta -1.75 0.81 3.30; Ta -2.37 3.13 0.63; O 3.36 -1.78 -1.25"}}, "cell 5": {"energy_above_the_free_gas_eV": {"r²SCAN+rVV10": -0.37, "rev-vdW-DF2": -0.28, "PBE0-D3(BJ)": -0.34, "r²SCAN": -0.01}, "r²SCAN+rVV10": {"zero-point_energy_above_the_free_gas's_eV": 0.01, "gas's_wavenumbers_per_cm": [50, 60, 80], "nearest_contacts_Å": "Kr···O 3.25, Kr···O 3.25, Kr···O 3.29, Kr···O 3.33, Kr···O 3.33, Kr···O 3.34", "gas's_Bader_charge": 0.02, "from_its_centre_to_the_untouched_film's_nearest_atom_Å": 3.22, "film's_largest_move_Å": "O 0.04", "film's_strain_energy_eV": 0.01, "film's_bonds_changed": "none", "film's_atoms_within_4_Å_of_that_centre": "O -2.07 -2.23 1.15; O -2.06 -0.99 -2.31; O 1.75 0.62 -2.71; O 0.12 2.25 2.45; O -3.30 0.45 0.13; O 1.01 3.18 0.18; O 2.85 -1.66 0.69; O 2.81 1.17 1.55; O 1.58 -2.52 -1.82; O -1.50 1.46 -3.02; O -2.26 2.95 -0.56; Ta 1.82 2.76 1.86; O -1.26 -3.47 -0.92; O 0.64 -3.72 0.67; Ta 2.23 -3.21 -0.15; O 3.79 0.44 -0.89; Ta 0.28 1.47 -3.66; Ta -3.71 -1.35 0.36"}}}, "run_times": ["r²SCAN+rVV10 relaxation and vibrations of the free gas, in VASP (1 atoms): 47 s on 16 vCPUs (AMD EPYC).", "single points in r²SCAN+rVV10, then rev-vdW-DF2, then r²SCAN, then PBE0-D3(BJ), in VASP, 16 runs (1 to 106 atoms): 177 to 5,590 s each on 16 vCPUs (AMD EPYC, Intel Xeon).", "r²SCAN+rVV10 relaxation of the film alone, in VASP, 10 runs (105 atoms): 457 to 1,817 s each on 16 vCPUs (AMD EPYC, Intel Xeon).", "the search for sites and paths with the learned potential PET-MAD-S 1.6, 5 runs (106 atoms): 1,701 to 8,898 s each on 16 vCPUs (AMD EPYC).", "r²SCAN+rVV10 relaxation of the gas at a site, in VASP, 11 runs (106 atoms): 337 to 627 s each on 16 vCPUs (AMD EPYC, Intel Xeon).", "r²SCAN+rVV10 search for the saddle at a top, in VASP, 23 runs (106 atoms): 626 to 6,393 s each on 16 vCPUs (AMD EPYC, Intel Xeon).", "r²SCAN+rVV10 relaxations from both sides of the highest top, in VASP, 5 runs (106 atoms): 1,849 to 4,739 s each on 16 vCPUs (AMD EPYC, Intel Xeon).", "single points in r²SCAN+rVV10, in VASP, 10 runs (105 atoms): 313 to 1,502 s each on 16 vCPUs (AMD EPYC, Intel Xeon).", "r²SCAN+rVV10 vibrations of the gas in the held film, in VASP, 10 runs (106 atoms): 554 to 1,093 s each on 16 vCPUs (AMD EPYC, Intel Xeon).", "a relaxation of the film alone, in VASP, with no result: 1,221 s on 16 vCPUs (AMD EPYC)."]}